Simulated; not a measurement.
{"formula": "Ca2Pt4Ga3As", "space_group": "P-4m2", "property": "Bader charges", "method": {"name": "r²SCAN, with Bader's analysis of the density", "program": "our DFT code", "known_error": "In our tests on over 100 crystals, our DFT code's and VASP's mean charges of an element differed by 0.01 e in the median, and by about 0.3 e at most, in perchlorates, where our DFT code's match a calculation with all the electrons."}, "notes": ["Sites are numbered by element in the order of the structure's list, and are given only where an element's atoms differ by 0.05 e or more.", "A Bader charge is not an oxidation state: in a salt it's usually smaller, and in an alloy it also counts how the atoms share the space.", "Our own script averages the atoms' charges, and gives any maximum of the density on a bond between two like atoms of a non-metal or metalloid to those atoms.", "Electrons between the atoms, as in an electride, count as an atom's unless the density has a maximum there.", "The values leave out spin–orbit coupling."], "values": {"mean_charges_e": {"Ca": 1.46, "Pt": -1.11, "Ga": 0.53, "As": -0.09}, "charges_of_unlike_sites_e": {"Pt1": -0.91, "Pt2": -0.91, "Pt3": -1.3, "Ga1": 0.61, "Ga2": 0.49}, "mean_basin_volumes_Å3": {"Ca": 13.6, "Pt": 24.6, "Ga": 14.3, "As": 18.3}}, "structure": {"cell": {"a": 4.206, "c": 10.565}, "sites": [["Ca", "2g", 0, 0.5, 0.2542], ["Pt", "1a", 0, 0, 0], ["Pt", "1b", 0.5, 0.5, 0], ["Pt", "2g", 0, 0.5, 0.6339], ["Ga", "1c", 0.5, 0.5, 0.5], ["Ga", "2g", 0, 0.5, 0.8664], ["As", "1d", 0, 0, 0.5]], "relaxed_in": "r²SCAN", "starting_structure": "a calculated one from the Alexandria database"}, "ground_state": {"method": "r²SCAN", "program": "our DFT code", "energy_above_hull_meV_per_atom": 61, "magnetic_order": "none"}, "run_times": {"this_property": ["Our DFT code, r²SCAN single point with Bader charges (10 atoms, 486 k-points): 56 s on 4 vCPUs (Intel Xeon)."]}}